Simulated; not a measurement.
{"formula": "Sr3Zn2P4", "space_group": "C2/m", "property": "quasiparticle band gap", "method": {"name": "G₀W₀ from HSE06, without phonons or spin–orbit coupling", "program": "dft"}, "notes": ["The DFT code gives the quasiparticle levels, and our own scripts extrapolate them in plane waves and k-points and interpolate them onto a denser mesh of k-points.", "Coordinates of k are in the reciprocal axes of the conventional cell."], "caution": "Some of these results are doubtful; see the notes after them.", "values": {"band_gap_eV": 0.63, "gap_type": "indirect, but nearly direct", "valence_top_at": "zone-boundary point k = (1, 0, −0.5)", "conduction_bottom_at": "zone-boundary point k = (0, 0, 0.5)", "least_direct_gap_eV": 0.66, "least_direct_gap_at": "zone-boundary point k = (1, 0, −0.5)", "numerical_error_eV": 0.05, "quasiparticle_weight_at_valence_top": 0.78, "quasiparticle_weight_at_conduction_bottom": 0.79, "gap_between_the_same_states_in_HSE06_eV": 0.26, "gap_between_the_same_states_with_bare_exchange_eV": 5.1}, "structure": {"cell": {"a": 15.799, "b": 4.2, "c": 6.749, "beta": 112.94}, "sites": [["Sr", "2a", 0, 0, 0], ["Sr", "4i", 0.143, 0, 0.5756], ["Zn", "4i", 0.3287, 0, 0.0339], ["P", "4i", 0.2061, 0, 0.1783], ["P", "4i", 0.4897, 0, 0.3253]], "relaxed_in": "r²SCAN", "starting_structure": "a calculated one, made by putting other elements into a structure from the Materials Project or the Crystallography Open Database and relaxing it with the learned potential PET-OMat"}, "ground_state": {"method": "r²SCAN", "program": "dft", "energy_above_hull_meV_per_atom": 2, "band_gap_eV": 0.0, "magnetic_order": "none"}, "notes_on_the_results": {"notes": ["Other k-points, in another valley or along a flat band, lie so near an edge in energy that whether the gap is direct is too close to tell. Taken at face value, the conduction band is 0.03 eV higher at the zone-boundary point k = (1, 0, −0.5) than at the zone-boundary point k = (0, 0, 0.5).", "On 72 k-points, with the screening and the empty bands cut off at 100 eV, G₀W₀'s gap is an unconverged 0.55 eV. Extrapolating the mesh, from 36 and 72 points, changes that by −0.01 eV. Extrapolating the basis, by runs with harder PAW files and cutoffs of up to 260 eV on a coarser mesh, and by a remainder that is fitted to higher cutoffs in small cells, changes it by +0.09 eV. The numerical error is about ±0.05 eV, mostly from the basis.", "A gap as narrow as HSE06's screens too strongly, and one step of GW from it is unreliable.", "The remaining notes are on the crystal's structure and ground state.", "The ground state's bands, in r²SCAN, touch or overlap only slightly, and that functional can close a real gap."], "on_the_method": {"known_error": "We have no test from so narrow a gap in HSE06, and in our tests on six crystals whose gaps in r²SCAN are too narrow to start from, G₀W₀ from HSE06 without spin–orbit coupling was 0.1 to 0.5 eV wider than the measured gap."}}, "run_times": {"this_property": ["G₀W₀@HSE06 quasiparticle energies with their ground state, 4 runs (9 atoms): from 44 s (6 k-points, 549 bands, 105 eV screening cutoff) to 1.9 min (6 k-points, 2,008 bands, 260 eV screening cutoff) on 16 vCPUs (Intel Xeon), summing to 4.4 min.", "G₀W₀@HSE06 quasiparticle energies with their ground state (9 atoms, 72 k-points, 505 bands, 100 eV screening cutoff): 38 s on 60 vCPUs (Intel Xeon).", "G₀W₀@HSE06 quasiparticle energies with their ground state (9 atoms, 6 k-points, 505 bands, 100 eV screening cutoff): 27 s on 4 vCPUs (Intel Xeon).", "r²SCAN single point with band energies (9 atoms, 240 k-points, bands at 27 k-points): 13 s on 4 vCPUs (Intel Xeon).", "Together these used 1.8 vCPU-hours."]}}